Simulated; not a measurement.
{"formula": "Ho6MnTe2", "space_group": "P-62m", "property": "magnetic ground state among collinear orders", "method": {"name": "r²SCAN+rVV10", "program": "our DFT code", "known_error": "On metals of V to Ni other than oxides and halides in our tests, it told rightly whether a magnet has a net moment or is an antiferromagnet in 82 of 96, made strong magnets' net moments 14% too large on average, and gave moments to 13 of 22 that have no magnetic order. Its competing phases and elements may have used one too. Put on one zero, their energies agreed within 0.13 meV per atom in nine of ten, but about one magnetic run in fifty ended in another state."}, "notes": ["The moments are spins alone, and a site's is that within a sphere whose radius is about 0.4 of its atom's shortest bond.", "A label such as Ho1 counts that element's sites, in the structure's order.", "The values with spin–orbit coupling rest on a further run, with no atom moved and the spins started along c. All the others leave it out. That run, and the one without it on the same k-points, are VASP's in r²SCAN, since our DFT code can't add it with our PAW files that hold 4f electrons in the core. VASP's hold them there too.", "The polarisation is averaged over about 0.1 eV.", "Moments that are too large can reverse the polarisation's sign, as they do in iron.", "Ho is calculated as trivalent, with its 4f electrons held in the core, so their moment and levels are left out. Its PAW file is pslibrary's, regenerated with an added f projector that was set by agreement with VASP.", "In our tests, without rVV10, r²SCAN made most magnetic metals' net moments too large, a few by over half. A weak moment can be several times too large, and even a large one may not be real.", "The ground state's values with spin–orbit coupling are our DFT code's without it, plus the changes that VASP finds in r²SCAN, since our DFT code can't add it with our PAW files that hold 4f electrons in the core."], "caution": "Some of these results are doubtful; see the notes after them.", "structure": {"cell": {"a": 8.173, "c": 4.1}, "sites": [["Ho", "3f", 0.3966, 0, 0], ["Ho", "3g", 0.7599, 0, 0.5], ["Mn", "1a", 0, 0, 0], ["Te", "2d", "1/3", "2/3", 0.5]], "relaxed_in": "r²SCAN+rVV10", "starting_structure": "a calculated one from the Materials Project"}, "values": {"magnetic_order_without_4f_moments": "ferrimagnetic", "kind_of_order_is_decided_in_this_method": true, "net_moment_without_4f_moments_μB_per_formula_unit": 0.78, "magnetisation_without_4f_moments_T": 0.038, "site_moments_without_4f_moments_μB": {"Ho1": -0.15, "Ho2": -0.21, "Mn": 3.41}, "spin_polarisation_at_fermi_level_percent_without_4f_moments": 9, "with_spin_orbit": {"sizes_of_spin_moments_without_4f_moments_μB": {"Ho": 0.18, "Mn": 3.39}, "net_spin_moment_without_4f_moments_μB_per_formula_unit": 0.73}, "without_it_on_the_same_k_points": {"sizes_of_spin_moments_without_4f_moments_μB": {"Ho": 0.19, "Mn": 3.4}, "net_spin_moment_without_4f_moments_μB_per_formula_unit": 0.61}, "list_of_orders": [{"order": "parallel spins", "energy_meV_per_magnetic_atom": 0}, {"order": "spins opposed in none of the Mn–Mn pairs at 4.10 Å and 1/3 at 8.17 Å", "energy_meV_per_magnetic_atom": 27}, {"order": "spins opposed in none of the Mn–Mn pairs at 4.10 Å and 2/3 at 8.17 Å", "energy_meV_per_magnetic_atom": 60}, {"order": "spins opposed in all of the Mn–Mn pairs at 4.10 Å and none at 8.17 Å", "energy_meV_per_magnetic_atom": 62}]}, "ground_state": {"method": "r²SCAN+rVV10", "program": "our DFT code", "energy_above_hull_meV_per_atom": 0}, "notes_on_the_results": {"notes": ["By their coarse meshes of k-points, the list's energies can be several meV off.", "The pairs that Te bridges at over 140° are Ho–Te–Ho at 6.04 Å (141°), all parallel. The sites' moments are largely cancelled by an opposed spin that is spread over the other atoms and between them.", "This is the lowest state found from five collinear starts. The list's distances and energies, per Mn, are from rougher runs with fewer k-points, on the structure relaxed from parallel spins. With the two compared states relaxed and with the full k-points, the best other state of short period whose large spins aren't parallel lies 53 meV per Mn higher. An order that turns over less often, as with two layers up and two down, lies closer to parallel spins, at +26 meV per Mn with the full k-points, but isn't counted as the best other state. The list leaves out further states, from +85 up."]}}